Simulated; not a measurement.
{"formula": "Ca2Sb", "space_group": "I4/mmm", "property": "Raman spectrum", "method": {"name": "harmonic modes at Γ, from force constants by displacements in r²SCAN+rVV10, and Raman tensors by perturbation theory in r²SCAN, with Placzek's formula for a powder's areas at 532 nm and 300 K, off resonance", "program": "The DFT code, with our own scripts for the modes, their symmetries and their areas", "known_error": "In our tests on 40 insulators, half of 110 measured Raman lines were met within 1.4%, and nine in ten within 7%."}, "notes": ["Strongest means of largest area. Widths aren't calculated, and a narrow line may stand taller.", "Only a few kinds of bond are examined in naming a mode's motion, so it may also stretch others.", "The k-points can move a metal's low modes far: in our tests a denser mesh raised one by half in one metal, and made a large imaginary one real in another.", "The values leave out spin–orbit coupling."], "caution": "Some of these results are doubtful; see the notes after them.", "values": {"lines_allowed_by_symmetry": 4, "strongest_line_cm-1": null, "strongest_line_percent_of_area": null, "strongest_line_efficiency_1e-9_per_cm_per_sr": null, "total_efficiency_1e-9_per_cm_per_sr": null, "lines": [{"frequency_cm-1": 76, "symmetry": "Eg", "area_percent_of_strongest": null, "kinetic_energy_and_motion": "Sb 91%"}, {"frequency_cm-1": 123, "symmetry": "A1g", "area_percent_of_strongest": null, "kinetic_energy_and_motion": "Sb 95%"}, {"frequency_cm-1": 131, "symmetry": "Eg", "area_percent_of_strongest": null, "kinetic_energy_and_motion": "Ca 91%; stretches Ca–Sb"}, {"frequency_cm-1": 179, "symmetry": "A1g", "area_percent_of_strongest": null, "kinetic_energy_and_motion": "Ca 95%"}], "optical_modes_by_where_symmetry_allows_them": {"Raman": "2A1g + 2Eg", "infrared": "2A2u + 3Eu", "neither Raman nor infrared": "B2u"}, "mean_electronic_permittivity": null}, "structure": {"cell": {"a": 4.74, "c": 16.645}, "sites": [["Ca", "4c", 0, 0.5, 0], ["Ca", "4e", 0, 0, 0.1752], ["Sb", "4e", 0, 0, 0.3644]], "relaxed_in": "r²SCAN+rVV10", "starting_structure": "a calculated one from the Materials Project"}, "ground_state": {"method": "r²SCAN+rVV10", "program": "dft", "energy_above_hull_meV_per_atom": 0, "magnetic_order": "none"}, "notes_on_the_results": {"notes": ["In r²SCAN+rVV10 the crystal has almost no gap, so any laser would be in resonance.", "In r²SCAN+rVV10 the least direct gap is only 0.19 eV, under our limit of 0.7 eV, below which a response of third order depends strongly on the gap, and may not be converged. So the lines' areas, the permittivity and any longitudinal frequency are unsettled, and nothing that rests on them counts as a value.", "By the unsettled areas, the line of largest area, at 179 cm⁻¹ and of symmetry A1g, has an efficiency of 26248 × 10⁻⁹ per cm and steradian, and 64% of the area of all the lines. Together, they have 41092 × 10⁻⁹ per cm and steradian.", "In the vibration at 179 cm⁻¹, with the largest move of an atom taken as 0.1 Å, the first-order changes of length include −0.02 to +0.11 Å for Ca–Sb (3.15 to 3.42 Å long, and changing most at 3.15).", "For the three strongest lines by the unsettled areas, the sites with at least 15% of the kinetic energy are: Ca2 (95%) in the A1g line at 179 cm⁻¹; Sb (91%) in the Eg line at 76 cm⁻¹; Sb (95%) in the A1g line at 123 cm⁻¹. An element's sites are numbered in the structure's order.", "With a least direct gap of only 0.19 eV in r²SCAN+rVV10, the Raman strengths are rough, and in our test a gap of 1.2 eV gave ZnO the wrong strongest line. They grow fast as a gap narrows, so any error in the gap shows in them, and a laser of 2.33 eV that is near the real gap, or above it, gives other strengths, by resonance.", "A separate calculation of its harmonic spectrum, by frozen waves, found no imaginary mode at its own wavevectors.", "The remaining notes are on the crystal's structure and ground state.", "In r²SCAN+rVV10, a gap as narrow as this crystal's is often half the real one, or less."]}, "run_times": {"this_property": ["r²SCAN+rVV10 finite-difference Γ-point phonons with their ground state (6 atoms, 512 k-points): 2.8 min on 16 vCPUs (AMD EPYC).", "r²SCAN DFPT Raman tensors and χ⁽²⁾ with their ground state (6 atoms, 5×5×5 k-mesh, 10×10×10 k-mesh for the density and further k-points of its own for the field's response): 3.3 min on 16 vCPUs (AMD EPYC).", "Together these used 98 vCPU-minutes."]}}